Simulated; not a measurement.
{"formula": "FeGeMoO6", "space_group": "P4_2nm", "property": "band gap", "method": {"name": "HSE06, without phonons or spin–orbit coupling", "program": "dft", "known_error": "In our tests on 44 magnetic insulators of 3d metals, HSE06 missed the measured gap, mostly an edge of absorption, by 0.7 eV on average, and was usually too wide."}, "notes": ["Those differ slightly, which adds to the error of any difference between the runs, and can by itself fail a check.", "Whether the gap is direct is judged in the zone of the magnetic cell, which is twice as large as the crystal's primitive cell and folds its bands.", "An atomic sphere holds only a third to three quarters of a 4d or 5d ion's spin.", "The remaining notes are on the crystal's structure and ground state.", "The gap in r²SCAN+U may be too narrow, but a U on Mo or W can also open a gap in a crystal that is really a metal.", "r²SCAN+U can choose the wrong magnetic order, or give one to a crystal that really has none."], "caution": "Some of these results are doubtful; see the notes after them.", "structure": {"cell": {"a": 4.528, "c": 9.044}, "sites": [["Fe", "2a", 0, 0, 0], ["Ge", "2a", 0, 0, 0.3373], ["Mo", "2a", 0, 0, 0.6698], ["O", "4c", 0.1897, 0.1897, 0.4991], ["O", "4c", 0.1987, 0.1987, 0.1801], ["O", "4c", 0.2066, 0.2066, 0.836]], "relaxed_in": "r²SCAN+U (U = 2.5 eV on Fe and 2.7 eV on Mo)", "starting_structure": "a calculated one from the Alexandria database"}, "values": {"band_gap_eV": 2.22, "gap_type": "direct", "least_direct_gap_eV": 2.22, "sizes_of_the_largest_moments_within_atomic_spheres_μB": {"Fe": 4.03, "Mo": 0.53}}, "ground_state": {"method": "r²SCAN+U", "program": "dft", "energy_above_hull_meV_per_atom": 13, "band_gap_eV": 1.96, "magnetic_order": "antiferromagnetic"}, "notes_on_the_results": {"notes": ["HSE06 can hold up moments and open a false gap in a compound of a 4d or 5d metal that is really a metal, as many ruthenates and molybdates are."]}, "run_times": {"this_property": ["HSE06 single point with band energies (36 atoms, 32 k-points, bands at 3 k-points, spin-polarised): 1.9 min on 32 vCPUs (AMD EPYC).", "PBEsol+U single point, 2 runs (36 atoms, 9 k-points, spin-polarised): 22 to 24 s each on 4 vCPUs (Intel Xeon).", "PBEsol+U search for the lowest filling of the orbitals (36 atoms, 9 k-points, spin-polarised, light settings): 1.8 min on 4 vCPUs (Intel Xeon).", "HSE06 single point with band energies (36 atoms, 32 k-points, bands at 3 k-points, spin-polarised): 6.0 min on 32 vCPUs (AMD EPYC).", "Together these used 4.4 vCPU-hours."]}}